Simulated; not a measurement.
{"formula": "Ti3Mn2Ir", "space_group": "P4/mmm", "property": "magnetic moments under pressure", "method": {"name": "r²SCAN, from cells of slightly less and more volume with the shape and atoms relaxed, at 0 K", "program": "dft", "known_error": "In our tests of r²SCAN on three strongly magnetic metals, the net moment's fall with pressure was within 12% of the measured one in two of them, but three times too small in YFe₂, and in 29 crystals whose d ln m/d ln V was 1 or more, another meta-GGA found no magnetic order in half, and typically differed by a factor of two in the rest."}, "notes": ["r²SCAN can give V, Cr or Mn moments that are too large, or that the real metal lacks, and may then make it far too soft. In one test, on ten metals in which a third or more of the atoms were of those elements and had at least 1 μB, three bulk moduli were 24 to 43% below the measured ones, and the rest within 18%.", "The values leave out spin–orbit coupling.", "The remaining notes are on the crystal's structure and ground state.", "r²SCAN can give a metal moments that are too large, or that the real one lacks, and can choose the wrong order."], "structure": {"cell": {"a": 3.008, "c": 9.093}, "sites": [["Ti", "1a", 0, 0, 0], ["Ti", "2g", 0, 0, 0.3208], ["Mn", "2h", 0.5, 0.5, 0.1653], ["Ir", "1d", 0.5, 0.5, 0.5]], "relaxed_in": "r²SCAN", "starting_structure": "a calculated one from the Alexandria database"}, "values": {"log_moment_slope_with_log_volume": 8.73, "hydrostatic_bulk_modulus_GPa": 171}, "ground_state": {"method": "r²SCAN", "program": "dft", "energy_above_hull_meV_per_atom": 25, "magnetic_order": "ferrimagnetic"}, "notes_on_the_results": {"notes": ["With 2% less and more volume (steps of 0.02 in ln V), and the shape and atoms relaxed, in the same magnetic order, the pressure changes by +3.67 and −3.18 GPa, which is a bulk modulus of 171 GPa. Each 1% of volume changes a by 0.33% and c by 0.33%.", "The integral of the spin density's size, which is 0.65 μB per atom, changes by −16.32% when squeezed and by +18.60% when stretched, so d ln m/d ln V is 8.73. The net moment changes by −0.069 and +0.057 μB per formula unit."]}, "run_times": {"this_property": ["r²SCAN relaxation in a fixed cell, 5 runs (6 atoms, 1,024 k-points, spin-polarised): from 9 s to 16 s (both of those: 3 steps) on 16 vCPUs (AMD EPYC), summing to 65 s."]}}